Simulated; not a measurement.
{"formula": "EuNpO4(OH)·H2O", "space_group": "P-1", "property": "relaxed structure and formation energy", "method": {"name": "r²SCAN", "program": "dft", "known_error": "On compounds of Pa to Cm in our tests, with or without rVV10, it missed over 50 measured formation enthalpies by 0.07 to 0.08 eV per atom and 147 volumes by 2.2% on average."}, "notes": ["A learned potential took the relaxation's first steps, and DFT finished it. No distortion of lower symmetry was looked for, except any that an order of spins or orbitals brings, so the crystal may be unstable against one.", "The values with spin–orbit coupling rest on a further run, with no atom moved and the spins started along c. All the others leave it out. With Pa to Cm we haven't tested the coupling's effect on the formation energy against measurement, and it can differ much between functionals and between programs.", "The hull is built from a list of measured and predicted phases of these elements, in the same method. Most of those were relaxed by a learned potential and then loosely by DFT, which in a few left the potential's cell as it was.", "In our tests the cohesive energies of Th to Cm missed by up to 1 eV per atom.", "The states at the Fermi level are averaged over about 0.1 eV.", "The formation energy leaves out zero-point energy, which matters with so much hydrogen.", "A label such as Np1 counts that element's sites, in the structure's order.", "Our list of phases has no other structure of this formula, so none was compared.", "r²SCAN can make the volume of a compound of divalent Eu 5% too small. It also binds trivalent Eu too weakly, by about 0.6 eV for each Eu atom beyond its usual error, in our test against measurement.", "A partly filled 5f shell has several states in r²SCAN, and a calculation can end in one that is up to 0.1 eV per atom above the lowest, with another gap and another ranking of the magnetic orders.", "The moments on neptunium are the spins alone, without the orbital moment, which opposes the spin and is usually as large or larger. The real moments on neptunium, and their order, may be quite different, or they may vanish.", "Neptunium has no stable isotope, so this crystal is radioactive.", "r²SCAN can give a metal moments that are too large, or that the real one lacks, and can choose the wrong order."], "caution": "Some of these results are doubtful; see the notes after them.", "values": {"formation_energy_eV_per_atom": -2.28, "energy_above_hull_meV_per_atom": 0, "cohesive_energy_eV_per_atom": 5.06, "band_gap_eV": 0.0, "states_at_fermi_level_per_eV_per_atom": 0.54, "unenhanced_sommerfeld_coefficient_mJ_per_K2_per_mol_of_atoms": 1.27, "density_g_per_cm3": 6.39, "volume_Å3_per_atom": 11.54, "magnetic_order": "ferrimagnetic", "kind_of_order_is_decided_in_this_method": false, "net_moment_μB_per_formula_unit": 6.0, "formation_energy_with_spin_orbit_eV_per_atom": -2.307, "band_gap_with_spin_orbit_eV": 0.0, "states_at_fermi_level_with_spin_orbit_per_eV_per_atom": 0.57, "dimensions_of_bonding": 3, "is_polar": false, "nearest_neighbours_Å": {"O–H": 0.97, "Np–O": 1.89, "Eu–O": 2.36}, "neighbours": {"Eu": "8 O at 2.36 to 2.64 Å", "Np1 and Np2": "6 O (4 at 1.89 to 1.99 and 2 at 2.40 to 2.41 Å) [NpO₆ octahedron, uneven bonds, angles 82 to 98°]", "O1, O2 and O6": "1 Np at 1.92 to 1.99 Å and 2 Eu at 2.36 to 2.64 Å", "O3": "1 H at 1.75 Å (bonded to another atom), 1 Np at 1.89 Å and 1 Eu at 2.44 Å", "O4": "1 H at 0.97 Å and 2 Np at 2.40 and 2.41 Å (Np–O–Np 125°)", "O5": "2 H at 0.98 and 0.99 Å (113° apart) and 1 Eu at 2.46 Å", "H1": "1 O at 0.97 Å, facing 1 O at 2.03 Å (O–H···O 161°)", "H2": "1 O at 0.98 Å, facing 1 O at 1.75 Å (O–H···O 150°)", "H3": "1 O at 0.99 Å, facing 1 O at 1.67 Å (O–H···O 162°)"}, "shortest_distances_of_other_pairs_Å": {"Eu–Np": 3.52, "Eu–Eu": 3.86}, "lowest_mixture_of_other_formulas": [{"formula": "EuNpO4", "space_group": "C2/c", "share_of_atoms": 0.545, "formation_energy_eV_per_atom": -3.383, "structure_is_by_analogy": true}, {"formula": "H2O", "space_group": "Cmc2_1", "share_of_atoms": 0.409, "formation_energy_eV_per_atom": -1.045, "structure_is_from": "the Materials Project"}, {"formula": "O2", "space_group": "C2/m", "share_of_atoms": 0.045, "formation_energy_eV_per_atom": -0.028, "structure_is_from": "the Materials Project"}], "energy_above_that_mixture_meV_per_atom": -6}, "structure": {"cell": {"a": 6.758, "b": 6.65, "c": 6.542, "alpha": 86.85, "beta": 65.9, "gamma": 71.66}, "sites": [["Eu", "2i", 0.1724, 0.4902, 0.1795], ["Np", "1a", 0, 0, 0], ["Np", "1h", 0.5, 0.5, 0.5], ["O", "2i", 0.0725, 0.2674, 0.9868], ["O", "2i", 0.1925, 0.4913, 0.5452], ["O", "2i", 0.1788, 0.8559, 0.1541], ["O", "2i", 0.3155, 0.869, 0.6435], ["O", "2i", 0.3485, 0.1259, 0.2533], ["O", "2i", 0.4594, 0.4653, 0.8063], ["H", "2i", 0.2883, 0.9657, 0.5341], ["H", "2i", 0.3408, -0.0005, 0.1911], ["H", "2i", 0.488, 0.0975, 0.2811]], "relaxed_in": "r²SCAN", "before_relaxation": {"source": "a guess, made by putting other elements into another crystal's structure, and relaxing or resizing it with learned potentials", "space_group": "P-1", "cell": {"a": 6.566, "b": 6.685, "c": 6.775, "alpha": 88.08, "beta": 65.95, "gamma": 70.06}, "sites": [["Eu", "2i", 0.1829, 0.4905, 0.1715], ["Np", "1a", 0, 0, 0], ["Np", "1h", 0.5, 0.5, 0.5], ["O", "2i", 0.0789, 0.2643, 0.9834], ["O", "2i", 0.1887, 0.4942, 0.5489], ["O", "2i", 0.1893, 0.8545, 0.1473], ["O", "2i", 0.314, 0.8704, 0.6395], ["O", "2i", 0.3286, 0.1308, 0.2695], ["O", "2i", 0.4592, 0.4793, 0.8042], ["H", "2i", 0.273, 0.9724, 0.5432], ["H", "2i", 0.3192, 0.0051, 0.2054], ["H", "2i", 0.4756, 0.1002, 0.292]]}}, "notes_on_the_results": {"notes": ["Through its 8 O, Eu shares edges with 3 Eu and 2 Np, and corners with 3 Np. Through its 6 O, Np1 shares edges with 2 Eu, and corners with 2 Eu and 2 Np (Np–O–Np 125°). Through its 6 O, Np2 shares edges with 2 Eu, and corners with 4 Eu and 2 Np (Np–O–Np 125°).", "The formation energy is relative to distorted bcc Eu (antiferromagnetic in r²SCAN), α-Np, O₂ molecules and H₂ molecules.", "Its Eu has a moment of about 6 μB, which marks it as trivalent, or nearly so. The real trivalent ion has no moment in its ground state, since its orbital moment, which is left out here, cancels its spin. r²SCAN also puts its one empty majority-spin 4f level at or just above the Fermi level, which closes any real gap or makes it far too narrow.", "The magnetic order is undecided, since the lowest states are too close to rank with confidence.", "Any gap is under 0.05 eV. Its Fermi level lies about 0.1 eV below a gap of about 1.5 eV, with 2 holes between them for every 22 atoms. r²SCAN puts europium's filled 4f states too high, which often closes a gap, and then makes its magnetic order unreliable. In that functional the crystal's electrons nearly fill whole bands, so the real one may well be a semiconductor. r²SCAN puts the filled 5f levels of neptunium too high and the empty ones too low, which can close a gap, and then makes its magnetic order unreliable. Such salts are usually insulators, so the real crystal may well have a gap."]}, "run_times": {"relaxation_and_ground_state": ["The learned potential PET-OMat, first guess at the structure, which DFT may not use (22 atoms): 9 s on 4 vCPUs (AMD EPYC).", "r²SCAN single point, 36 runs (spin-polarised): from 53 s (22 atoms, 120 k-points, light settings) to 64 min (44 atoms, 60 k-points, light settings) on 16 vCPUs, summing to 8.4 h.", "r²SCAN single point, 8 runs (spin-polarised): from 11 min (44 atoms, 72 k-points, light settings) to 90 min (44 atoms, 192 k-points) on 32 vCPUs (Intel Xeon), summing to 4.5 h.", "r²SCAN relaxation, with its SCF unconverged (22 atoms, 150 k-points, spin-polarised): 3.9 min on 16 vCPUs (Intel Xeon).", "r²SCAN relaxation (22 atoms, 150 k-points, spin-polarised, 11 steps): 30 min on 32 vCPUs (Intel Xeon).", "r²SCAN single point, with its SCF unconverged, 4 runs (spin-polarised): from 9.2 min to 11 min (both of those: 22 atoms, 384 k-points) on 16 vCPUs, summing to 41 min.", "r²SCAN single point with band energies, with its SCF unconverged, 2 runs (22 atoms, 384 k-points, spin-polarised): 9.8 min (bands at 474 k-points) and 11 min (bands at 61 k-points) on 16 vCPUs (Intel Xeon).", "r²SCAN single point with band energies, 2 runs (22 atoms, 384 k-points, spin-polarised): 9.7 min (bands at 61 k-points) and 16 min (bands at 474 k-points) on 32 vCPUs (Intel Xeon).", "r²SCAN single point with density of states (22 atoms, 80 k-points, 640-point k-mesh for the density of states, spin-polarised): 83 s on 16 vCPUs (AMD EPYC).", "r²SCAN+SOC single point with density of states (22 atoms, 80 k-points, 640-point k-mesh for the density of states): 83 min on 16 vCPUs (Intel Xeon).", "Together these used 348 vCPU-hours."]}}